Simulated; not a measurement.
{"material": "amorphous SiO₂/largely crystalline HfO₂ with an oxide layer of 75% Be and 25% Li", "family": "dipole layers between amorphous silica and largely crystalline hafnia", "design": {"dopant": "Li", "codopant": "Be", "share": 75}, "added_cations_1e14_per_cm2": {"Be": 5.44, "Li": 1.81}, "method": "Learned potentials made this structure. NEP89 quenched the two films, and PET-MAD relaxed them, and then, with every mass set to 25 u, melted the middle of the stack at 5000 K, held it at 3200 K for 4.5 ps, cooled it to 1400 K in 9 ps and then to 100 K, and relaxed it. r²SCAN at 500 eV (PAW, Γ point, dipole correction) then relaxed it for up to 12 steps, towards 0.12 eV/Å. Atoms tagged 0 stayed where the potentials put them, and those tagged 2 moved as one body. The undoped stacks' and crystalline oxides' values were calculated beforehand in the DFT code, with the same PAW files. A threshold shift is the vacuum step of a blank, which is the same stack with a layer of HfO₂, less this stack's.", "check_against_measurements": "This method missed its check: for six elements, differences between mean shifts were 0.32 V off, where 0.25 was allowed and predicting no change gives 0.44. That supports a large change's direction, and not its size. The other quantities are unchecked. No measured shift was compared for Be. No measured shift was compared for Li.", "limits": "There is no silicon channel, gate metal or fixed charge, and the layer was put at the interface by hand. The potentials have no explicit long-range electrostatics. PET-MAD's energies favour large dipoles more than r²SCAN's do, so it probably exaggerates differences between layers. The slab's free faces can set its gap. The melt's height is fixed by an assumed volume for each oxide, which the added thickness mostly repeats.", "note": "This is one small glass. Its step scatters from glass to glass by 0.6 to 1.2 V, depending on the layer, so only the mean of many is a prediction. A state's shares are as the DFT code divides it among the atoms, and another division would give other shares.", "zero_of_the_shifts": "The blank only adds HfO₂ to HfO₂, which should shift nothing, yet its vacuum step lies 0.26 ± 0.05 V from that of the stack with no layer, for an unknown cause. So the zero of these shifts is unsure by about that much, and those from the blank were mostly more negative than the measured ones. This layer's mean shift is negative from the blank and positive from the stack with no layer, so the calculation doesn't show which way it moves a threshold.", "threshold_shift_of_all_cells_V": {"mean": -0.21, "standard_error": 0.079, "cells": 128, "mean_from_the_stack_with_no_layer": 0.055}, "r2SCAN": {"vacuum_step_hafnia_less_silica_eV": -0.943, "slab_gap_eV": 4.076, "highest_filled_state_shares": {"O": 0.94, "Si": 0.0, "Hf": 0.04, "Be": 0.01, "Li": 0.01}, "lowest_empty_state_shares": {"O": 0.39, "Si": 0.0, "Hf": 0.61, "Be": 0.0, "Li": 0.0}, "threshold_shift_V": -0.65, "largest_force_left_eV_per_angstrom": 0.076, "dopants": {"Be": {"effective_coordination_number": 2.92, "oxygen_bond_angstrom": 1.559, "share_of_its_oxygens_on_Si": 0.23, "share_of_its_oxygens_on_Hf": 0.77}, "Li": {"effective_coordination_number": 3.55, "oxygen_bond_angstrom": 2.007, "share_of_its_oxygens_on_Si": 0.0, "share_of_its_oxygens_on_Hf": 0.86}}, "Si_O_Si_bridges": 46, "oxygens_on_one_Si": 4, "O_O_bonds": 0}, "structure_from_the_learned_potentials": {"cell_angstrom": [10.5, 10.5, 28.0], "elements": "O O O Si O O Si O O Si Si Si O O Si Si O Si O Si O Si Si Si O O Si O Si O O O Si Si O O Si O O Si O O Si O O O O O O O O O O Si O Si Si O O Si O O O O O O O O Si O O O O O O O Hf Hf Hf Hf Hf Hf O Hf O Hf O O O O Hf O Hf O O O Hf O O Hf O O O O O O Hf Hf O O O O Hf Hf O O O O O O O O O O Hf O O O O O Hf Hf Hf Hf O Hf O Hf O O O O O Hf Be Be Be Li O O Be O O O Be O Li Be O", "tags": "100100001000001110111101111100100010100001000010111100110001100001110101211222212111111212221122221122111111212121212111212221212211222212121221111111111111111", "positions_angstrom": [[0.128, 2.695, 11.378], [1.394, 6.51, 7.669], [8.62, 4.161, 5.411], [0.486, 6.682, 11.315], [8.257, 10.079, 8.951], [5.277, 7.773, 5.883], [3.845, 8.242, 6.451], [9.301, 0.424, 6.85], [5.022, 8.318, 10.426], [4.896, 7.31, 9.162], [1.675, 0.043, 9.037], [8.517, 4.153, 8.539], [9.757, 8.275, 7.583], [2.667, 0.768, 8.0], [8.098, 10.1, 10.554], [6.849, 2.404, 11.389], [2.602, 1.956, 12.326], [6.628, 7.547, 6.737], [4.346, 5.972, 9.894], [1.192, 1.436, 11.692], [4.075, 1.881, 10.107], [5.537, 6.04, 13.526], [4.367, 3.67, 6.454], [5.947, 8.369, 11.793], [9.611, 10.004, 11.111], [10.224, 5.32, 11.908], [9.468, 3.951, 11.353], [0.375, 8.026, 12.28], [2.022, 5.938, 6.286], [6.277, 7.185, 8.304], [7.375, 8.827, 11.174], [3.202, 4.806, 6.32], [3.911, 0.792, 6.989], [8.727, 9.536, 7.5], [6.427, 2.844, 9.859], [3.847, 7.892, 8.055], [10.14, 9.475, 12.537], [3.892, 2.138, 6.031], [4.679, 3.568, 8.043], [0.535, 7.675, 8.389], [0.061, 2.708, 6.58], [8.1, 3.264, 12.028], [7.195, 4.681, 6.082], [7.486, 8.92, 6.669], [1.434, 8.998, 8.633], [0.747, 5.16, 5.569], [7.683, 6.39, 14.686], [3.81, 9.864, 6.208], [10.494, 7.097, 9.822], [7.361, 0.89, 11.195], [6.363, 6.9, 12.399], [4.2, 0.883, 14.545], [7.202, 4.192, 7.62], [10.064, 4.243, 6.231], [5.866, 4.556, 14.121], [3.503, 5.662, 11.266], [5.148, 2.332, 8.972], [7.341, 6.294, 6.02], [0.371, 0.977, 8.836], [3.883, 2.586, 11.548], [1.78, 0.318, 10.641], [2.702, 7.331, 5.697], [9.688, 4.899, 7.682], [8.979, 2.593, 8.656], [5.714, 4.137, 5.604], [2.05, 6.34, 11.189], [3.395, 4.07, 11.247], [8.736, 4.63, 10.049], [9.943, 1.676, 7.704], [4.091, 6.047, 12.71], [5.21, 1.019, 7.985], [5.271, 9.346, 12.852], [10.042, 0.843, 22.589], [9.203, 9.306, 13.799], [0.979, 1.802, 17.865], [1.292, 3.236, 20.573], [3.045, 4.654, 21.054], [1.292, 1.991, 22.161], [8.298, 7.236, 22.164], [8.751, 7.906, 15.242], [6.544, 4.655, 21.053], [8.119, 3.27, 18.424], [0.474, 0.49, 12.902], [8.578, 8.336, 18.472], [5.242, 6.911, 14.886], [3.092, 0.275, 16.13], [8.432, 9.536, 16.695], [8.304, 8.485, 20.581], [3.11, 4.208, 18.962], [1.294, 5.764, 20.774], [10.045, 9.9, 21.067], [1.296, 8.486, 20.58], [1.276, 3.618, 18.376], [9.931, 4.27, 18.844], [10.048, 8.532, 22.543], [3.044, 8.534, 22.537], [8.294, 1.989, 22.159], [3.042, 3.286, 22.529], [2.843, 7.236, 18.046], [6.594, 5.738, 16.263], [10.043, 3.285, 22.534], [4.793, 0.516, 20.77], [10.065, 9.812, 18.843], [8.113, 6.909, 17.134], [5.539, 6.94, 17.544], [3.915, 2.018, 16.94], [4.726, 8.458, 18.402], [4.801, 2.918, 15.045], [4.795, 5.768, 20.766], [1.342, 9.542, 16.807], [6.541, 3.285, 22.525], [10.448, 7.241, 15.612], [3.042, 9.902, 21.063], [6.756, 0.434, 17.203], [3.048, 6.091, 22.582], [6.528, 4.449, 18.922], [8.296, 0.512, 20.774], [8.632, 1.469, 17.688], [3.044, 9.658, 18.981], [4.949, 9.919, 16.976], [3.043, 0.846, 22.585], [1.325, 0.956, 15.345], [1.291, 0.514, 20.776], [4.791, 3.242, 20.57], [6.543, 9.903, 21.062], [6.326, 1.882, 18.515], [6.545, 6.092, 22.581], [6.724, 1.737, 15.648], [8.299, 3.236, 20.572], [8.296, 5.765, 20.77], [10.321, 0.559, 16.894], [4.835, 3.264, 18.356], [4.792, 1.992, 22.155], [4.797, 7.238, 22.16], [10.044, 6.09, 22.586], [10.045, 4.651, 21.058], [8.018, 3.915, 16.508], [1.295, 7.237, 22.165], [2.753, 6.484, 15.483], [6.546, 8.534, 22.534], [3.421, 9.009, 14.871], [4.795, 8.49, 20.578], [6.541, 0.845, 22.583], [1.334, 8.493, 18.512], [3.838, 7.505, 15.073], [8.151, 2.468, 15.707], [0.198, 1.23, 14.395], [10.011, 6.029, 17.074], [3.115, 3.776, 14.724], [5.2, 4.21, 16.63], [2.443, 6.241, 16.978], [5.404, 2.491, 12.254], [1.603, 4.892, 16.828], [9.477, 1.668, 15.225], [2.437, 4.924, 15.398], [10.268, 7.236, 18.566], [1.522, 8.073, 15.218], [4.387, 9.91, 13.94], [6.659, 9.421, 18.864]]}, "structure_after_r2SCAN": {"cell_angstrom": [10.5, 10.5, 28.0], "elements": "O O O Si O O Si O O Si Si Si O O Si Si O Si O Si O Si Si Si O O Si O Si O O O Si Si O O Si O O Si O O Si O O O O O O O O O O Si O Si Si O O Si O O O O O O O O Si O O O O O O O Hf Hf Hf Hf Hf Hf O Hf O Hf O O O O Hf O Hf O O O Hf O O Hf O O O O O O Hf Hf O O O O Hf Hf O O O O O O O O O O Hf O O O O O Hf Hf Hf Hf O Hf O Hf O O O O O Hf Be Be Be Li O O Be O O O Be O Li Be O", "tags": "100100001000001110111101111100100010100001000010111100110001100001110101211222212111111212221122221122111111212121212111212221212211222212121221111111111111111", "positions_angstrom": [[0.206, 2.695, 11.329], [1.394, 6.51, 7.669], [8.62, 4.161, 5.411], [0.532, 6.657, 11.305], [8.257, 10.079, 8.951], [5.277, 7.773, 5.883], [3.845, 8.242, 6.451], [9.301, 0.424, 6.85], [5.117, 8.296, 10.425], [4.896, 7.31, 9.162], [1.675, 0.043, 9.037], [8.517, 4.153, 8.539], [9.757, 8.275, 7.583], [2.667, 0.768, 8.0], [8.167, 10.069, 10.55], [6.903, 2.341, 11.358], [2.655, 1.955, 12.334], [6.628, 7.547, 6.737], [4.33, 5.974, 9.868], [1.266, 1.445, 11.66], [4.084, 1.893, 10.112], [5.744, 5.933, 13.386], [4.367, 3.67, 6.454], [6.132, 8.26, 11.728], [9.688, 10.066, 11.094], [10.26, 5.298, 11.884], [9.516, 3.927, 11.328], [0.445, 8.035, 12.214], [2.022, 5.938, 6.286], [6.277, 7.185, 8.304], [7.554, 8.714, 11.103], [3.202, 4.806, 6.32], [3.911, 0.792, 6.989], [8.727, 9.536, 7.5], [6.454, 2.805, 9.844], [3.847, 7.892, 8.055], [10.239, 9.492, 12.497], [3.892, 2.138, 6.031], [4.679, 3.568, 8.043], [0.535, 7.675, 8.389], [0.061, 2.708, 6.58], [8.178, 3.177, 11.974], [7.195, 4.681, 6.082], [7.486, 8.92, 6.669], [1.434, 8.998, 8.633], [0.747, 5.16, 5.569], [8.128, 6.322, 14.6], [3.81, 9.864, 6.208], [10.533, 7.064, 9.813], [7.355, 0.81, 11.187], [6.553, 6.754, 12.231], [4.575, 0.822, 14.49], [7.202, 4.192, 7.62], [10.064, 4.243, 6.231], [6.158, 4.448, 13.867], [3.565, 5.658, 11.28], [5.148, 2.332, 8.972], [7.341, 6.294, 6.02], [0.371, 0.977, 8.836], [3.948, 2.572, 11.574], [1.845, 0.323, 10.618], [2.702, 7.331, 5.697], [9.688, 4.899, 7.682], [8.979, 2.593, 8.656], [5.714, 4.137, 5.604], [2.096, 6.299, 11.229], [3.511, 4.068, 11.292], [8.751, 4.626, 10.047], [9.943, 1.676, 7.704], [4.238, 6.076, 12.68], [5.21, 1.019, 7.985], [5.552, 9.23, 12.837], [10.561, 0.809, 22.486], [9.319, 9.324, 13.764], [1.504, 1.712, 17.774], [1.812, 3.202, 20.47], [3.564, 4.62, 20.952], [1.812, 1.957, 22.058], [8.817, 7.202, 22.061], [9.176, 7.844, 15.181], [7.064, 4.621, 20.951], [8.619, 3.241, 18.326], [0.617, 0.463, 12.868], [9.08, 8.298, 18.384], [5.638, 6.79, 14.775], [3.512, 0.25, 16.116], [8.94, 9.505, 16.632], [8.823, 8.451, 20.479], [3.615, 4.184, 18.86], [1.813, 5.73, 20.671], [10.564, 9.866, 20.964], [1.815, 8.452, 20.478], [1.788, 3.53, 18.296], [10.452, 4.204, 18.739], [10.567, 8.498, 22.441], [3.563, 8.5, 22.434], [8.813, 1.955, 22.056], [3.561, 3.252, 22.426], [3.337, 7.183, 17.96], [7.062, 5.708, 16.168], [10.562, 3.251, 22.432], [5.312, 0.482, 20.668], [10.568, 9.765, 18.763], [8.59, 6.869, 17.052], [6.021, 6.955, 17.405], [4.345, 2.0, 16.883], [5.236, 8.46, 18.3], [5.199, 2.858, 14.916], [5.315, 5.734, 20.663], [1.795, 9.489, 16.733], [7.06, 3.251, 22.422], [10.9, 7.224, 15.45], [3.561, 9.868, 20.96], [7.255, 0.407, 17.106], [3.568, 6.057, 22.48], [7.032, 4.437, 18.804], [8.815, 0.478, 20.672], [9.121, 1.424, 17.654], [3.545, 9.642, 18.858], [5.449, 9.924, 16.889], [3.562, 0.812, 22.482], [1.742, 0.87, 15.236], [1.811, 0.48, 20.673], [5.31, 3.208, 20.468], [7.062, 9.869, 20.96], [6.815, 1.868, 18.402], [7.064, 6.058, 22.479], [7.173, 1.702, 15.551], [8.819, 3.202, 20.47], [8.815, 5.731, 20.668], [10.778, 0.501, 16.827], [5.335, 3.25, 18.235], [5.311, 1.957, 22.052], [5.316, 7.204, 22.058], [10.564, 6.056, 22.484], [10.564, 4.617, 20.956], [8.483, 3.874, 16.411], [1.815, 7.203, 22.062], [3.186, 6.415, 15.42], [7.066, 8.5, 22.432], [3.843, 8.94, 14.909], [5.314, 8.456, 20.476], [7.06, 0.811, 22.48], [1.84, 8.437, 18.425], [4.269, 7.438, 15.036], [8.582, 2.452, 15.606], [0.58, 1.185, 14.352], [10.536, 5.98, 16.954], [3.505, 3.709, 14.631], [5.682, 4.16, 16.479], [2.937, 6.157, 16.916], [5.473, 2.421, 12.249], [2.055, 4.828, 16.756], [9.906, 1.664, 15.19], [2.85, 4.865, 15.32], [10.768, 7.197, 18.452], [1.991, 8.071, 15.186], [4.74, 9.835, 13.941], [7.164, 9.393, 18.769]]}, "run_times": ["melt and quench of 2 cells with the learned potential PET-MAD, 64 runs (159 atoms): 2,230 to 5,603 s each on 4 vCPUs (AMD EPYC, Intel Xeon).", "r²SCAN relaxation, 128 runs (159 atoms): 107 to 1,411 s each on 16 vCPUs (AMD EPYC, Intel Xeon).", "HSE06 single point, 4 runs (159 atoms): 487 to 757 s each on 16 vCPUs (AMD EPYC, Intel Xeon)."]}